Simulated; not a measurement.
{"formula": "MnRuRhGa", "space_group": "F-43m", "property": "relaxed structure and formation energy", "method": {"name": "r²SCAN", "program": "dft", "known_error": "On magnetic metals in our tests, it missed measured formation enthalpies by 0.08 eV per atom and volumes by 2% on average. Its competing phases and elements may have used any of our builds. Put on one zero, their energies agreed within 0.13 meV per atom in nine of ten, but about one magnetic run in fifty ended in another state."}, "notes": ["A learned potential took the relaxation's first steps, and DFT finished it. No distortion of lower symmetry was looked for, except any that an order of spins or orbitals brings, so the crystal may be unstable against one.", "The hull is built from a list of measured and predicted phases of these elements, in the same method. Most of those were relaxed by a learned potential and then loosely by DFT, which in a few left the potential's cell as it was.", "In our tests the cohesive energies of 22 transition metals missed by 0.4 eV per atom on average, and a compound carries its elements' errors in proportion.", "The states at the Fermi level are averaged over about 0.1 eV.", "Our list of phases has no other structure of this formula, so none was compared.", "r²SCAN can give a metal moments that are too large, or that the real one lacks, and can choose the wrong order."], "caution": "Some of these results are doubtful; see the notes after them.", "structure": {"cell": {"a": 5.995}, "sites": [["Mn", "4a", 0, 0, 0], ["Ru", "4c", 0.25, 0.25, 0.25], ["Rh", "4d", 0.75, 0.75, 0.75], ["Ga", "4b", 0.5, 0.5, 0.5]], "relaxed_in": "r²SCAN", "before_relaxation": {"source": "a calculated one from the Alexandria database", "space_group": "F-43m", "cell": {"a": 6.027}, "sites": [["Mn", "4a", 0, 0, 0], ["Ru", "4c", 0.25, 0.25, 0.25], ["Rh", "4d", 0.75, 0.75, 0.75], ["Ga", "4b", 0.5, 0.5, 0.5]]}}, "values": {"formation_energy_eV_per_atom": -0.499, "energy_above_hull_meV_per_atom": 11, "cohesive_energy_eV_per_atom": 4.95, "band_gap_eV": 0.0, "states_at_fermi_level_per_eV_per_atom": 0.49, "unenhanced_sommerfeld_coefficient_mJ_per_K2_per_mol_of_atoms": 1.17, "density_g_per_cm3": 10.13, "volume_Å3_per_atom": 13.46, "magnetic_order": "antiferromagnetic", "kind_of_order_is_decided_in_this_method": true, "net_moment_μB_per_formula_unit": 0.0, "dimensions_of_bonding": 3, "is_polar": false, "nearest_neighbours_Å": {"Mn–Rh": 2.6, "Ru–Ga": 2.6}, "neighbours": {"Mn": "4 Rh at 2.60 Å, 4 Ru at 2.60 Å and 6 Ga at 3.00 Å", "Ru": "4 Ga at 2.60 Å, 4 Mn at 2.60 Å and 6 Rh at 3.00 Å", "Rh": "4 Mn at 2.60 Å, 4 Ga at 2.60 Å and 6 Ru at 3.00 Å", "Ga": "4 Ru at 2.60 Å, 4 Rh at 2.60 Å and 6 Mn at 3.00 Å"}, "lowest_mixture_of_other_formulas": [{"formula": "Rh2MnGa", "space_group": "Fm-3m", "share_of_atoms": 0.5, "formation_energy_eV_per_atom": -0.681, "structure_is_from": "the Materials Project"}, {"formula": "Ru2MnGa", "space_group": "Fm-3m", "share_of_atoms": 0.5, "formation_energy_eV_per_atom": -0.337, "structure_is_from": "the Materials Project"}], "energy_above_that_mixture_meV_per_atom": 11}, "notes_on_the_results": {"notes": ["The formation energy is relative to antiferromagnetic δ-Mn (lower in r²SCAN than its usual form), hcp Ru, fcc Rh and α-Ga.", "In its magnetic order, a distortion shifts atoms by up to 0.01 Å, which is averaged out in the structure that is given."]}, "run_times": {"relaxation_and_ground_state": ["The learned potential PET-OMat, first guess at the structure, which DFT may not use (4 atoms): 14 s on 4 vCPUs (AMD EPYC).", "r²SCAN single point, 7 runs (spin-polarised): from 5 s (4 atoms, 6×6×6 k-mesh) to 27 s (8 atoms, 864 k-points) on 4 vCPUs (AMD EPYC), summing to 1.7 min.", "r²SCAN single point (16 atoms, 256 k-points, spin-polarised, light settings): 14 s on 16 vCPUs (AMD EPYC).", "r²SCAN relaxation (4 atoms, 9×9×9 k-mesh, spin-polarised, 4 steps): 9 s on 4 vCPUs (AMD EPYC).", "r²SCAN relaxation, 2 runs (spin-polarised, 4 steps): 11 s (8 atoms, 392 k-points) and 14 s (4 atoms, 16×16×16 k-mesh) on 16 vCPUs (AMD EPYC).", "r²SCAN single point with band energies (8 atoms, 864 k-points, bands at 213 k-points, spin-polarised): 25 s on 16 vCPUs (AMD EPYC).", "Together these used 25 vCPU-minutes."]}}